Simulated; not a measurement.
{"formula": "TiSe2", "space_group": "P-3m1", "property": "plasma frequency and Fermi velocity", "method": {"name": "r²SCAN+rVV10", "program": "The DFT code and BoltzTraP2 26.3.1", "known_error": "In our tests on 28 metals, its plasma frequencies missed the measured ones by 13% in the median and were mostly too high, most of all in the magnets Fe and FeSn, at 1.7 and 2.6 times the measured."}, "notes": ["BoltzTraP2 interpolated the bands from 2584 irreducible k-points. The sums over the Fermi surface are at 300 K, without spin–orbit coupling. The plasma frequency is Drude's, unscreened. All electrons are taken to have one mean free path λ, which isn't calculated. Correlations that make electrons heavier are left out."], "caution": "Some of these results are doubtful; see the notes after them.", "structure": {"cell": {"a": 3.543, "c": 6.083}, "sites": [["Ti", "1a", 0, 0, 0], ["Se", "2d", "1/3", "2/3", 0.2501]], "relaxed_in": "r²SCAN+rVV10", "starting_structure": "a guess, made by putting other elements into another crystal's structure, and relaxing or resizing it with learned potentials"}, "values": {"plasma_frequency_eV": 1.64, "rms_fermi_velocity_1e5_m_per_s": 3.63, "resistivity_times_mean_free_path_1e-16_ohm_m2": 76.4, "lowest_plasma_frequency_eV": 0.62, "highest_plasma_frequency_eV": 1.96, "resistivity_times_mean_free_path_along_best_axis_1e-16_ohm_m2": 56.2, "resistivity_times_mean_free_path_along_worst_axis_1e-16_ohm_m2": 270}, "measured": ["The measured band gap is 0.074 eV, an indirect gap, above the charge-density-wave transition, at 300 K, by angle-resolved photoemission, on a single crystal, taken here to be of the form with space group P-3m1 (Watson et al., arXiv:1808.07141, 2018).", "A measured gap includes the effects of vibrations and of spin–orbit coupling, which usually narrow it, and an optical one is lower again by the exciton's binding. Where the gap is indirect, a value that isn't said to be direct or indirect may be the lowest direct gap.", "Measured: plasma energy 0.992 eV (single crystal, in the basal plane, 300 K, Drude-Lorentz fit to infrared reflectance)."], "ground_state": {"method": "r²SCAN+rVV10", "program": "dft", "energy_above_hull_meV_per_atom": 0, "magnetic_order": "none"}, "notes_on_the_results": {"notes": ["A gap has been measured in this crystal, though the bands that are used here have none. So it may really be no metal, and the results hold only for the calculated state.", "The plasma frequency is 1.96 eV in the ab plane and 0.62 along c, with a root mean square of 1.64. On their own k-mesh, these sums have 0.17 states per eV and atom at the Fermi level.", "The resistivity times λ is 56.2 × 10⁻¹⁶ Ω m² in the ab plane and 270 along c, with a harmonic mean of 76.4.", "The remaining notes are on the crystal's structure and ground state.", "The crystal's relaxation began in space group P-3m1 with 9 atoms in the primitive cell, and ended within 0.03 Å of a smaller cell in that group.", "Only estimates put some other structures of this formula higher, so one may still be lower. They rest on stored DFT results in the DFT code's r²SCAN, shifted by a fit to the scale of the DFT code's r²SCAN+rVV10. Only the shift depends on structures that a learned potential relaxed."]}, "run_times": {"this_property": ["r²SCAN+rVV10 single point with band energies, 5 runs (3 atoms, 847 k-points): from 12 s (bands at 320 k-points) to 15 s (bands at 348 k-points) on 4 vCPUs (AMD EPYC), summing to 68 s.", "r²SCAN+rVV10 single point with band energies, 2 runs (3 atoms, 847 k-points): 9 s (bands at 919 k-points) and 15 s (bands at 2,584 k-points) on 16 vCPUs (AMD EPYC).", "BoltzTraP2, band interpolation and Boltzmann transport, 4 runs (3 atoms, 5 bands): from 6 s (147 irreducible k-points) to 44 s (2,584 irreducible k-points) on 4 vCPUs (AMD EPYC), summing to 65 s.", "Together these used 15 vCPU-minutes."]}}